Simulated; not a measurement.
{"formula": "Rb2BaP4O12", "space_group": "I-4", "property": "spin–orbit splittings at the band edges", "method": {"name": "r²SCAN with spin–orbit coupling", "program": "dft", "known_error": "In our tests on 11 semiconductors with no atom heavier than tellurium, r²SCAN's split-off energies were typically 5% under the measured ones (in Carrier and Wei, arXiv:cond-mat/0403409), while its gaps are usually too narrow, and its spin splittings have had only one test against measurement (Sakano et al., arXiv:1205.3005)."}, "notes": ["The bands, and so the gap, were made self-consistent with spin–orbit coupling, with no atom moved.", "Coordinates of k are in the reciprocal axes of the conventional cell.", "The remaining notes are on the crystal's structure and ground state.", "The gap in r²SCAN is typically 20 to 30% too narrow, by our tests."], "structure": {"cell": {"a": 7.71, "c": 10.694}, "sites": [["Rb", "4e", 0, 0, 0.1735], ["Ba", "2c", 0, 0.5, 0.25], ["P", "8g", 0.1554, 0.2131, 0.5305], ["O", "8g", 0.0494, 0.8088, 0.5604], ["O", "8g", 0.1286, 0.6892, 0.0445], ["O", "8g", 0.189, 0.7578, 0.3463]], "relaxed_in": "r²SCAN", "starting_structure": "a guess, made by putting other elements into another crystal's structure, and relaxing or resizing it with learned potentials"}, "values": {"r²SCAN_gap_without_the_coupling_eV": 6.36, "r²SCAN_gap_with_the_coupling_eV": 6.35, "valence_top_at": "near k = (0.4, 0.08, 0.02)", "conduction_bottom_at": "Γ", "valence_spin_splitting_meV": 23, "conduction_spin_splitting_meV": 0, "conduction_spin_splitting_coefficient_α_eV_Å": "under 0.05"}, "ground_state": {"method": "r²SCAN", "program": "dft", "energy_above_hull_meV_per_atom": 0, "magnetic_order": "none"}, "notes_on_the_results": {"notes": ["Without the coupling, neither edge is a threefold level that lies clear of the other bands, so no split-off energy is given.", "Spins at the valence edge: the band's two branches lie 23 meV apart. The edge is a valley away from the k-points at which time reversal makes them meet, so it has no linear coefficient. Of such points the band comes nearest to the edge at the zone-boundary point k = (0.5, 0, 0.5), 12 meV lower, near which its branches part by 2αk, with α of 0.06 eV Å roughly along [0 2 −3], under 0.05 roughly along [3 −1 0], and next to nothing at right angles to both.", "Spins at the conduction edge: the band's two branches lie within 1 meV of each other. Near Γ they have no splitting that is linear in k, or one with a coefficient under 0.05 eV Å."]}, "run_times": {"this_property": ["r²SCAN+SOC single point with band energies (19 atoms, 3×3×3 k-mesh, with a search for the band edges over many further k-points): 45 s on 16 vCPUs (Intel Xeon)."]}}